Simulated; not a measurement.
{"material": "amorphous Y₀.₉Al₀.₁O₁.₅ on Si", "family": "amorphous insulators on silicon, germanium and other cubic channels", "design": {"channel": "Si", "host": "Y", "guest": "Al", "share": 0.1, "nitrogen": 0}, "what": "one periodic stack of amorphous Y₀.₉Al₀.₁O₁.₅ and Si(001), with two interfaces", "formula": "Al4Y40O82Si88", "method": "A stack is periodic, with two abrupt interfaces on Si(001), and has no native oxide, interlayer, hydrogen or fixed charge. The insulator has just enough extra anions to take the electrons of the faces' cut bonds. The insulator was melted and quenched between the faces by the learned potential PET-MAD, with every mass set to 25 u, under restraints that keep the channel whole, its back bonds free of anions, the anions apart and the film unpolarised. Then r²SCAN relaxed it for up to about eight steps at one k-point, with the channel's inner planes held, and lined up the two sides by the potentials at their atoms. The insulator's edges are medians over 6 cells of the glass alone, which PET-MAD quenched and r²SCAN relaxed. They are from PBE0 with 1/ε∞ of exact exchange, in one snapshot of PET-MAD's zero-point and 300 K vibrations. The channel's edges are HSE06's at r²SCAN's lattice, with the valence edge raised as spin–orbit coupling raises r²SCAN's. The code is our DFT code, but for the channel's lattice and spin–orbit shift and the glass's ε∞, which are VASP's.", "check_against_measurements": {"summary": "This method failed its check, against internal photoemission from one group on 12 channels and photoemission from seven groups on silicon. Between channels, a change in the insulator's conduction edge over the channel's valence edge was 0.68 eV off (root mean square), where 0.5 was allowed and predicting no change gives 0.70. A change of insulator was 0.69 eV off for electrons, against 0.64, and 0.87 for holes, against 0.92. Without silica, both were about twice as far off as predicting no change. Against internal photoemission, the conduction edges of insulators other than silica lay 0.5 eV too low on silicon, on average, and 0.5 eV too high on germanium. Barriers for holes were 0.7 eV too high on average, and Al₂O₃'s and HfO₂'s on silicon 0.9 to 2.3 eV too high. Nine of the alloy channels weren't compared, SiGe among them. The channel's gap, which the barrier for electrons subtracts, is unchecked, as are the density, the permittivity and the bonds.", "properties": {}}, "caveats": ["The potential feels no long-range field, and it sets where the ions near the interface end up, and so the interface's dipole. Melting eight pairs again in r²SCAN moved their mean barriers by up to 0.7 eV, and the standard errors leave that out.", "A stack has a gap if r²SCAN gives it over 0.3 eV at its one k-point. The others are averaged in, and the mean is unsound if they are the majority.", "By our own rule, a cell is partly crystallised if its cations' strongest Bragg peak is over half a perfect crystal's. Glassy ones have 0.15 to 0.4 of it, and some lie between.", "The hybrid's gaps of these glasses can miss those of real films by about 2 eV either way. Silica's is 9.9 eV against a measured 8.9 (Afanas'ev and Stesmans, 2000)."], "against_photoemission": "This very pair wasn't compared. In the check's Y₂O₃ on Si, the insulator's conduction edge over the channel's valence edge is 0.13 eV below the median of 2 series of measurements (whose values span 0.4 eV), and the barrier for holes is 0.14 eV below the median of 2 series of measurements (whose values span 0.8 eV). This design may miss by another amount.", "this_stack": {"electron_barrier_ev": 1.838, "hole_barrier_ev": 2.888, "r2scan_gap_at_one_k_point_ev": 1.116}, "mean_of_all_stacks": {"electron_barrier_ev": 1.835, "hole_barrier_ev": 2.892, "percent_with_a_gap": 100.0}, "partly_crystallised": false, "strongest_bragg_peak_of_the_cations": 0.238, "mean_atom_of_the_channel_faces": {"bonds_to_insulator_anions": 2.0, "bonds_to_insulator_cations": 0.0, "bonds_along_the_face": 0.0, "share_with_under_four_bonds": 0.0}, "largest_force_left_ev_angstrom": 0.073, "quench_ps": 14.1, "structure_from_learned_potential": {"lattice_angstrom": [[10.88, 0.0, 0.0], [0.0, 10.88, 0.0], [0.0, 0.0, 30.971]], "sites_fractional": [["Si", 0.035, 0.0165, 0.4429], ["Si", 0.2222, 0.2513, 0.4397], ["Si", 0.9989, 0.5232, 0.4412], ["Si", 0.2393, 0.7076, 0.4401], ["Si", 0.5112, 0.0259, 0.4398], ["Si", 0.7458, 0.2102, 0.445], ["Si", 0.5442, 0.5221, 0.4473], ["Si", 0.7277, 0.7538, 0.4369], ["Si", 0.1067, 0.3788, 0.395], ["Si", 0.3735, 0.1409, 0.3977], ["Si", 0.139, 0.8706, 0.3999], ["Si", 0.3881, 0.6107, 0.3978], ["Si", 0.6423, 0.3725, 0.4027], ["Si", 0.8799, 0.1105, 0.3966], ["Si", 0.6112, 0.8818, 0.3938], ["Si", 0.8707, 0.6389, 0.3957], ["Si", 0.9939, 0.2456, 0.3513], ["Si", 0.2552, 0.0028, 0.3536], ["Si", 0.005, 0.7566, 0.3528], ["Si", 0.2496, 0.4956, 0.3527], ["Si", 0.5065, 0.2587, 0.3541], ["Si", 0.7492, 0.9965, 0.3511], ["Si", 0.4948, 0.7471, 0.3514], ["Si", 0.7532, 0.5005, 0.3534], ["Si", 0.125, 0.125, 0.3074], ["Si", 0.375, 0.375, 0.3074], ["Si", 0.125, 0.625, 0.3074], ["Si", 0.375, 0.875, 0.3074], ["Si", 0.625, 0.125, 0.3074], ["Si", 0.875, 0.375, 0.3074], ["Si", 0.625, 0.625, 0.3074], ["Si", 0.875, 0.875, 0.3074], ["Si", 0.0, 0.0, 0.2635], ["Si", 0.25, 0.25, 0.2635], ["Si", 0.0, 0.5, 0.2635], ["Si", 0.25, 0.75, 0.2635], ["Si", 0.5, 0.0, 0.2635], ["Si", 0.75, 0.25, 0.2635], ["Si", 0.5, 0.5, 0.2635], ["Si", 0.75, 0.75, 0.2635], ["Si", 0.125, 0.375, 0.2196], ["Si", 0.375, 0.125, 0.2196], ["Si", 0.125, 0.875, 0.2196], ["Si", 0.375, 0.625, 0.2196], ["Si", 0.625, 0.375, 0.2196], ["Si", 0.875, 0.125, 0.2196], ["Si", 0.625, 0.875, 0.2196], ["Si", 0.875, 0.625, 0.2196], ["Si", 0.0, 0.25, 0.1756], ["Si", 0.25, 0.0, 0.1756], ["Si", 0.0, 0.75, 0.1756], ["Si", 0.25, 0.5, 0.1756], ["Si", 0.5, 0.25, 0.1756], ["Si", 0.75, 0.0, 0.1756], ["Si", 0.5, 0.75, 0.1756], ["Si", 0.75, 0.5, 0.1756], ["Si", 0.125, 0.125, 0.1317], ["Si", 0.375, 0.375, 0.1317], ["Si", 0.125, 0.625, 0.1317], ["Si", 0.375, 0.875, 0.1317], ["Si", 0.625, 0.125, 0.1317], ["Si", 0.875, 0.375, 0.1317], ["Si", 0.625, 0.625, 0.1317], ["Si", 0.875, 0.875, 0.1317], ["Si", 0.9977, 0.0054, 0.0884], ["Si", 0.2502, 0.2515, 0.0889], ["Si", 0.9959, 0.5046, 0.0867], ["Si", 0.2517, 0.7482, 0.0866], ["Si", 0.5008, 0.0, 0.0869], ["Si", 0.7464, 0.2559, 0.0854], ["Si", 0.4979, 0.5026, 0.0854], ["Si", 0.7469, 0.7551, 0.0892], ["Si", 0.1342, 0.3864, 0.0455], ["Si", 0.3723, 0.1245, 0.0446], ["Si", 0.1211, 0.875, 0.0465], ["Si", 0.3806, 0.6351, 0.0389], ["Si", 0.618, 0.3764, 0.0384], ["Si", 0.8851, 0.1415, 0.0428], ["Si", 0.6317, 0.8808, 0.0428], ["Si", 0.87, 0.6374, 0.0442], ["Si", 0.0459, 0.2429, 0.9998], ["Si", 0.2276, 0.0131, 0.004], ["Si", 0.9796, 0.7815, 0.9996], ["Si", 0.2691, 0.4901, 0.9975], ["Si", 0.4632, 0.2651, 0.9969], ["Si", 0.7775, 0.996, 0.003], ["Si", 0.5259, 0.7474, 0.9946], ["Si", 0.7265, 0.5339, 0.0008], ["Y", 0.7194, 0.5918, 0.6539], ["O", 0.8816, 0.2724, 0.6132], ["Y", 0.4998, 0.2485, 0.7984], ["O", 0.6971, 0.2063, 0.816], ["O", 0.0716, 0.6339, 0.5731], ["O", 0.1347, 0.4454, 0.6427], ["Y", 0.2411, 0.636, 0.6286], ["Y", 0.4867, 0.4383, 0.7087], ["O", 0.508, 0.9844, 0.6643], ["O", 0.4775, 0.2021, 0.9496], ["O", 0.7182, 0.0627, 0.9618], ["O", 0.3898, 0.4814, 0.6506], ["O", 0.1342, 0.1018, 0.7442], ["O", 0.8335, 0.6359, 0.7991], ["O", 0.9337, 0.8477, 0.7335], ["Y", 0.6832, 0.2559, 0.616], ["O", 0.3708, 0.6593, 0.7714], ["O", 0.2871, 0.71, 0.4895], ["Y", 0.3967, 0.8279, 0.5312], ["O", 0.0408, 0.3021, 0.951], ["O", 0.5635, 0.0918, 0.8797], ["Y", 0.3992, 0.9865, 0.9065], ["O", 0.3134, 0.5269, 0.5686], ["O", 0.2522, 0.1329, 0.8892], ["O", 0.22, 0.5271, 0.9501], ["O", 0.8807, 0.3521, 0.7948], ["O", 0.9597, 0.3049, 0.7103], ["Y", 0.6384, 0.9307, 0.6076], ["Y", 0.3999, 0.0855, 0.7127], ["Y", 0.4823, 0.7966, 0.6899], ["O", 0.6921, 0.7973, 0.6594], ["Al", 0.9164, 0.1152, 0.6248], ["O", 0.8814, 0.893, 0.9855], ["O", 0.5781, 0.1523, 0.7414], ["Y", 0.5549, 0.7106, 0.8875], ["Y", 0.2891, 0.3284, 0.6133], ["O", 0.2455, 0.315, 0.4863], ["O", 0.133, 0.1315, 0.4555], ["Y", 0.9706, 0.454, 0.5996], ["O", 0.6221, 0.12, 0.4593], ["O", 0.9767, 0.0586, 0.575], ["O", 0.9988, 0.9796, 0.4921], ["Y", 0.1224, 0.1685, 0.5325], ["Y", 0.7812, 0.9415, 0.7047], ["O", 0.7636, 0.0685, 0.6436], ["O", 0.8968, 0.119, 0.8951], ["O", 0.5816, 0.6147, 0.7086], ["O", 0.3116, 0.1685, 0.658], ["O", 0.2434, 0.8814, 0.8757], ["O", 0.1282, 0.6054, 0.4479], ["O", 0.8123, 0.491, 0.9609], ["Y", 0.7247, 0.4186, 0.8343], ["O", 0.1104, 0.3506, 0.5611], ["O", 0.508, 0.3104, 0.5813], ["O", 0.5201, 0.8715, 0.8482], ["O", 0.6236, 0.42, 0.77], ["Y", 0.8996, 0.1495, 0.8209], ["O", 0.5831, 0.5735, 0.8374], ["Al", 0.0003, 0.1519, 0.7176], ["O", 0.0293, 0.7294, 0.9533], ["Y", 0.6184, 0.0011, 0.8011], ["Y", 0.1722, 0.5118, 0.5197], ["O", 0.0218, 0.6864, 0.8622], ["O", 0.2915, 0.1579, 0.5669], ["O", 0.3594, 0.3716, 0.9858], ["O", 0.3907, 0.063, 0.7976], ["O", 0.8002, 0.9568, 0.8277], ["Y", 0.3738, 0.5098, 0.823], ["O", 0.6221, 0.6325, 0.9802], ["Y", 0.3082, 0.9844, 0.6163], ["O", 0.6455, 0.6369, 0.459], ["O", 0.8138, 0.8483, 0.5672], ["O", 0.4845, 0.8099, 0.9487], ["O", 0.7251, 0.5297, 0.5853], ["O", 0.3658, 0.677, 0.8631], ["O", 0.2612, 0.9546, 0.9579], ["O", 0.0903, 0.2801, 0.8436], ["O", 0.4671, 0.9762, 0.5733], ["O", 0.6324, 0.8571, 0.7517], ["O", 0.1534, 0.7897, 0.7793], ["Y", 0.0458, 0.8451, 0.5745], ["O", 0.6709, 0.1022, 0.5628], ["Y", 0.0226, 0.4754, 0.8242], ["Y", 0.2133, 0.3333, 0.9018], ["O", 0.1781, 0.6677, 0.6983], ["Y", 0.335, 0.8401, 0.8109], ["Y", 0.7585, 0.2872, 0.7374], ["O", 0.5056, 0.4728, 0.4942], ["Y", 0.0993, 0.0167, 0.9008], ["O", 0.8227, 0.2078, 0.4892], ["Al", 0.2147, 0.658, 0.7529], ["Y", 0.9529, 0.8104, 0.8037], ["Y", 0.0473, 0.4825, 0.703], ["Y", 0.4819, 0.1456, 0.5376], ["O", 0.8607, 0.1062, 0.747], ["O", 0.2024, 0.4955, 0.8623], ["O", 0.9659, 0.4977, 0.491], ["O", 0.9041, 0.55, 0.6617], ["Y", 0.7407, 0.9829, 0.8971], ["O", 0.1364, 0.8562, 0.636], ["O", 0.7726, 0.828, 0.4798], ["Y", 0.7458, 0.6868, 0.5344], ["O", 0.5606, 0.7148, 0.5511], ["O", 0.3715, 0.3618, 0.7663], ["O", 0.8852, 0.4554, 0.8796], ["Y", 0.6512, 0.6546, 0.7743], ["Al", 0.5357, 0.245, 0.8983], ["Y", 0.1949, 0.6784, 0.8992], ["O", 0.6671, 0.3334, 0.8985], ["O", 0.1338, 0.5263, 0.7686], ["Y", 0.816, 0.0186, 0.5211], ["O", 0.4504, 0.9785, 0.4848], ["O", 0.9963, 0.0595, 0.6709], ["Y", 0.1191, 0.8862, 0.7061], ["O", 0.1245, 0.1173, 0.9887], ["O", 0.4252, 0.3268, 0.8646], ["O", 0.0593, 0.0127, 0.8316], ["O", 0.3879, 0.7745, 0.6285], ["O", 0.2232, 0.9064, 0.5551], ["Y", 0.8465, 0.3082, 0.926], ["Y", 0.508, 0.5093, 0.5631], ["Y", 0.8829, 0.6414, 0.9108], ["O", 0.3266, 0.9006, 0.7215], ["O", 0.7444, 0.7774, 0.9016], ["O", 0.6598, 0.3713, 0.6758], ["Y", 0.2006, 0.1412, 0.809]]}, "structure_after_r2scan": {"lattice_angstrom": [[10.88, 0.0, 0.0], [0.0, 10.88, 0.0], [0.0, 0.0, 30.971]], "sites_fractional": [["Si", 0.0353, 0.0135, 0.4405], ["Si", 0.2205, 0.2498, 0.438], ["Si", 0.9933, 0.5226, 0.4405], ["Si", 0.2377, 0.6988, 0.4389], ["Si", 0.5062, 0.0198, 0.4384], ["Si", 0.7422, 0.2003, 0.4457], ["Si", 0.5433, 0.5164, 0.4459], ["Si", 0.7263, 0.7498, 0.4364], ["Si", 0.1028, 0.3776, 0.3946], ["Si", 0.3711, 0.1385, 0.3968], ["Si", 0.1396, 0.8658, 0.3994], ["Si", 0.3874, 0.6062, 0.3968], ["Si", 0.6431, 0.3676, 0.4029], ["Si", 0.8776, 0.1076, 0.3963], ["Si", 0.6106, 0.8788, 0.3934], ["Si", 0.8687, 0.6378, 0.3947], ["Si", 0.9919, 0.2434, 0.351], ["Si", 0.2534, 0.0007, 0.353], ["Si", 0.0043, 0.7548, 0.3522], ["Si", 0.2471, 0.4937, 0.3522], ["Si", 0.5062, 0.2565, 0.3538], ["Si", 0.7481, 0.9948, 0.3507], ["Si", 0.4936, 0.7446, 0.3509], ["Si", 0.7513, 0.4982, 0.353], ["Si", 0.125, 0.125, 0.3074], ["Si", 0.375, 0.375, 0.3074], ["Si", 0.125, 0.625, 0.3074], ["Si", 0.375, 0.875, 0.3074], ["Si", 0.625, 0.125, 0.3074], ["Si", 0.875, 0.375, 0.3074], ["Si", 0.625, 0.625, 0.3074], ["Si", 0.875, 0.875, 0.3074], ["Si", 0.0, 0.0, 0.2635], ["Si", 0.25, 0.25, 0.2635], ["Si", 0.0, 0.5, 0.2635], ["Si", 0.25, 0.75, 0.2635], ["Si", 0.5, 0.0, 0.2635], ["Si", 0.75, 0.25, 0.2635], ["Si", 0.5, 0.5, 0.2635], ["Si", 0.75, 0.75, 0.2635], ["Si", 0.125, 0.375, 0.2196], ["Si", 0.375, 0.125, 0.2196], ["Si", 0.125, 0.875, 0.2196], ["Si", 0.375, 0.625, 0.2196], ["Si", 0.625, 0.375, 0.2196], ["Si", 0.875, 0.125, 0.2196], ["Si", 0.625, 0.875, 0.2196], ["Si", 0.875, 0.625, 0.2196], ["Si", 0.0, 0.25, 0.1756], ["Si", 0.25, 0.0, 0.1756], ["Si", 0.0, 0.75, 0.1756], ["Si", 0.25, 0.5, 0.1756], ["Si", 0.5, 0.25, 0.1756], ["Si", 0.75, 0.0, 0.1756], ["Si", 0.5, 0.75, 0.1756], ["Si", 0.75, 0.5, 0.1756], ["Si", 0.125, 0.125, 0.1317], ["Si", 0.375, 0.375, 0.1317], ["Si", 0.125, 0.625, 0.1317], ["Si", 0.375, 0.875, 0.1317], ["Si", 0.625, 0.125, 0.1317], ["Si", 0.875, 0.375, 0.1317], ["Si", 0.625, 0.625, 0.1317], ["Si", 0.875, 0.875, 0.1317], ["Si", 0.9983, 0.0038, 0.0887], ["Si", 0.2504, 0.2498, 0.0891], ["Si", 0.9954, 0.5052, 0.086], ["Si", 0.2495, 0.7484, 0.0861], ["Si", 0.5013, 0.999, 0.0867], ["Si", 0.7465, 0.2547, 0.0858], ["Si", 0.4974, 0.5014, 0.0859], ["Si", 0.7485, 0.7544, 0.0874], ["Si", 0.1328, 0.3828, 0.0459], ["Si", 0.37, 0.1205, 0.0445], ["Si", 0.1143, 0.8716, 0.045], ["Si", 0.3791, 0.632, 0.0394], ["Si", 0.6126, 0.3702, 0.0391], ["Si", 0.8868, 0.1404, 0.0436], ["Si", 0.6299, 0.8809, 0.041], ["Si", 0.8691, 0.6342, 0.0406], ["Si", 0.0476, 0.2385, 0.9997], ["Si", 0.2264, 0.0075, 0.0037], ["Si", 0.9721, 0.7855, 0.9949], ["Si", 0.2668, 0.4859, 0.9988], ["Si", 0.4561, 0.2609, 0.996], ["Si", 0.7753, 0.0033, 0.0025], ["Si", 0.5261, 0.7388, 0.9945], ["Si", 0.7217, 0.5222, 0.0009], ["Y", 0.7233, 0.5614, 0.6549], ["O", 0.8804, 0.242, 0.6137], ["Y", 0.4982, 0.2173, 0.7964], ["O", 0.6927, 0.1729, 0.8162], ["O", 0.0724, 0.6074, 0.5746], ["O", 0.1379, 0.4129, 0.6414], ["Y", 0.2443, 0.6057, 0.6291], ["Y", 0.4891, 0.4095, 0.7093], ["O", 0.5056, 0.9521, 0.6631], ["O", 0.4691, 0.1905, 0.9498], ["O", 0.7261, 0.0795, 0.9609], ["O", 0.3946, 0.4511, 0.65], ["O", 0.1346, 0.0619, 0.7446], ["O", 0.8337, 0.6046, 0.798], ["O", 0.9354, 0.8166, 0.7345], ["Y", 0.6825, 0.2236, 0.6175], ["O", 0.3695, 0.6223, 0.7719], ["O", 0.2906, 0.6963, 0.4875], ["Y", 0.4036, 0.8061, 0.5294], ["O", 0.0319, 0.2946, 0.9507], ["O", 0.5634, 0.0554, 0.8835], ["Y", 0.3929, 0.9557, 0.9061], ["O", 0.3154, 0.5009, 0.5679], ["O", 0.242, 0.0982, 0.8876], ["O", 0.2062, 0.5334, 0.9546], ["O", 0.8767, 0.3197, 0.7955], ["O", 0.9619, 0.2678, 0.7107], ["Y", 0.6408, 0.8966, 0.6066], ["Y", 0.4018, 0.0537, 0.7125], ["Y", 0.4865, 0.7655, 0.6906], ["O", 0.6957, 0.7671, 0.6595], ["Al", 0.9168, 0.0854, 0.6258], ["O", 0.8706, 0.8961, 0.9809], ["O", 0.5781, 0.1248, 0.7391], ["Y", 0.5537, 0.6804, 0.8883], ["Y", 0.2944, 0.3, 0.6127], ["O", 0.2445, 0.3122, 0.4847], ["O", 0.1319, 0.1295, 0.4529], ["Y", 0.9686, 0.4258, 0.5997], ["O", 0.6129, 0.1175, 0.4579], ["O", 0.9812, 0.0317, 0.576], ["O", 0.0035, 0.9776, 0.4902], ["Y", 0.1214, 0.147, 0.5313], ["Y", 0.7835, 0.9097, 0.7052], ["O", 0.7637, 0.0367, 0.6437], ["O", 0.9018, 0.0874, 0.8965], ["O", 0.5848, 0.5857, 0.7092], ["O", 0.3151, 0.1372, 0.6567], ["O", 0.243, 0.8498, 0.8742], ["O", 0.1251, 0.5992, 0.4473], ["O", 0.7996, 0.4669, 0.9607], ["Y", 0.7221, 0.3857, 0.8359], ["O", 0.1027, 0.3287, 0.5579], ["O", 0.513, 0.2865, 0.5803], ["O", 0.5192, 0.8348, 0.8461], ["O", 0.6236, 0.3897, 0.7702], ["Y", 0.8974, 0.1187, 0.8231], ["O", 0.5828, 0.5419, 0.8386], ["Al", 0.9997, 0.1145, 0.7191], ["O", 0.0224, 0.7457, 0.9466], ["Y", 0.6193, 0.9681, 0.8032], ["Y", 0.1703, 0.4932, 0.52], ["O", 0.018, 0.6503, 0.8612], ["O", 0.2922, 0.1346, 0.5646], ["O", 0.3566, 0.3701, 0.9827], ["O", 0.3924, 0.0316, 0.7977], ["O", 0.7967, 0.9274, 0.8321], ["Y", 0.3729, 0.4746, 0.8245], ["O", 0.6189, 0.622, 0.9798], ["Y", 0.3138, 0.9511, 0.6169], ["O", 0.6431, 0.6323, 0.4569], ["O", 0.8224, 0.8214, 0.567], ["O", 0.4859, 0.797, 0.9474], ["O", 0.7321, 0.5088, 0.5853], ["O", 0.3656, 0.6436, 0.8633], ["O", 0.2572, 0.9403, 0.9584], ["O", 0.0883, 0.2461, 0.8411], ["O", 0.4699, 0.9501, 0.5729], ["O", 0.6355, 0.8272, 0.7521], ["O", 0.1532, 0.7535, 0.7798], ["Y", 0.0496, 0.817, 0.5781], ["O", 0.6728, 0.0728, 0.563], ["Y", 0.0174, 0.4448, 0.8249], ["Y", 0.1982, 0.2933, 0.9007], ["O", 0.1808, 0.6326, 0.6989], ["Y", 0.3386, 0.8047, 0.8091], ["Y", 0.7593, 0.2557, 0.7384], ["O", 0.5091, 0.467, 0.4934], ["Y", 0.0921, 0.9727, 0.9019], ["O", 0.817, 0.1895, 0.4903], ["Al", 0.2134, 0.6204, 0.7537], ["Y", 0.9523, 0.7792, 0.8047], ["Y", 0.0521, 0.4434, 0.7028], ["Y", 0.4858, 0.1204, 0.5375], ["O", 0.8606, 0.0726, 0.7489], ["O", 0.2005, 0.4607, 0.8641], ["O", 0.9529, 0.5024, 0.4902], ["O", 0.9073, 0.5154, 0.6631], ["Y", 0.7437, 0.9525, 0.9017], ["O", 0.1446, 0.8259, 0.6383], ["O", 0.7741, 0.8176, 0.4803], ["Y", 0.7558, 0.662, 0.533], ["O", 0.5701, 0.6963, 0.5513], ["O", 0.3722, 0.3333, 0.7648], ["O", 0.8815, 0.4226, 0.8806], ["Y", 0.6509, 0.623, 0.7757], ["Al", 0.5331, 0.2122, 0.898], ["Y", 0.1926, 0.6508, 0.8975], ["O", 0.6641, 0.3005, 0.8979], ["O", 0.1309, 0.4901, 0.7688], ["Y", 0.8232, 0.9967, 0.5224], ["O", 0.4488, 0.9654, 0.4833], ["O", 0.9932, 0.0243, 0.6718], ["Y", 0.1225, 0.8521, 0.7086], ["O", 0.133, 0.1187, 0.9867], ["O", 0.4263, 0.2896, 0.862], ["O", 0.0527, 0.9744, 0.8321], ["O", 0.3939, 0.7409, 0.6293], ["O", 0.2283, 0.8707, 0.5569], ["Y", 0.8324, 0.271, 0.9312], ["Y", 0.5118, 0.4886, 0.563], ["Y", 0.8829, 0.6095, 0.9122], ["O", 0.3323, 0.8667, 0.7244], ["O", 0.7444, 0.7452, 0.9021], ["O", 0.6626, 0.343, 0.6761], ["Y", 0.1983, 0.1, 0.8107]]}, "definitions": "The barrier for holes is the channel's valence edge less the insulator's, and that for electrons is the insulator's conduction edge less the channel's. By our own rule, the glass's valence edge passes over one filled level for every 20 anions, which in oxides usually puts it 0.2 to 0.7 eV under the highest, and with nitrogen can put it further. Its conduction edge passes over up to as many empty levels that are spread over fewer than ten atoms.", "run_times": ["r²SCAN and HSE06 on the channel's crystal in our DFT code (8 atoms): 26 s on 16 vCPUs (Intel Xeon).", "melt, quench and vibrations of the glass with PET-MAD, 6 runs (100 atoms): 1,407 to 1,757 s each on 4 vCPUs (AMD EPYC).", "r²SCAN relaxation of the glass in our DFT code, 6 runs (100 atoms): 154 to 314 s each on 16 vCPUs (AMD EPYC).", "levels of the glass in our DFT code, once with HSE06 and twice with dielectric-dependent PBE0, 6 runs (100 atoms): 286 to 358 s each on 16 vCPUs (AMD EPYC, Intel Xeon).", "melt and quench of the insulator on the channel with PET-MAD, 10 runs (214 atoms): 982 to 1,627 s each on 16 vCPUs (AMD EPYC).", "r²SCAN relaxation of the stack in our DFT code, 10 runs (214 atoms): 129 to 300 s each on 16 vCPUs (AMD EPYC, Intel Xeon)."]}